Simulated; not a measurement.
{"subject": "A step of wet etching: the Ge–H bond of GeH(GeH₃)F–H, attacked in water by OH⁻, with 3 further water molecules", "context": "The cluster is a free molecule that stands for one site of germanium, with no lattice to hold it. The etchant is met in TMAH, KOH and ammonia baths. Clusters and etchants are crossed systematically, so this needn't be a workable etch, and one step's rate isn't a film's etch rate.", "cluster_smiles": "[F][GeH:1]([GeH3])[H:2]", "etchant_smiles": "[OH-:3]", "numbered_atoms": "1 is the centre, 2 leaves it, and 3 or an atom like it attacks. Protons on N, O, S and halogens are free to move, so the names are of the starting forms.", "total_charge": -1, "method": {"search": "A learned potential (OrbMol-v2), with a correction for the solvent that we fitted to DFT, searched at random for the complexes, intermediates and saddles, with protons passing directly or by way of the other molecules. It kept only paths on which the named etchant breaks the named bond, though a water may bind the centre too, and which leave the cluster's other bonds whole. So an attack by another of the molecules, on another bond or on a capping group may be faster. Most of that search ran on a quicker network that we taught to copy the potential, which then refined the lowest. All structures are closed shells, so no path by way of radicals, or of the solid's own electrons and holes, was searched.", "structures_and_vibrations": "B3LYP-D4 in PySCF, in a C-PCM continuum of water with SMD's radii (but at least 2 Å for metals), then converged the lowest candidates, followed each saddle downhill to both its ends by relaxations in short steps, and gave the vibrations, by differences of its forces. Its basis is def2-SVP on H to F, and def2-TZVP on heavier atoms without the main groups' f functions, with diffuse functions on N, chalcogens and halogens. Every structure, vibration and energy here is from DFT or beyond. ", "energies": "Final energies are single points by PySCF, in the def2-TZVPD basis with density fitting, in SMD's continuum of water at 25 °C, with SMD18's radii for Br and I and at least 2 Å for each metal. Elements past Kr have def2's scalar-relativistic core potentials, and there is no other relativity, no spin–orbit coupling and no counterpoise correction. The second continuum is C-PCM, with 1.2 times the van der Waals radii (1.32 Å for H, and at least 2.4 Å for metals) and no surface tensions. The values in a vacuum are on the same structures. There most ions with two or more negative charges don't bind their last electrons, which only the basis holds in. CCSD(T) is a composite estimate of its basis limit in a vacuum, with ωB97M-V's solvation energy added: Hartree–Fock in quadruple zeta, MP2's correlation extrapolated from triple and quadruple zeta (both by PySCF), and Psi4's DLPNO-CCSD(T) less its local MP2 in triple zeta, with its normal cut-offs, but for a tight one on pairs and looser ones on triples. The bases are jun-cc-pV(n+d)Z for H, B to F and Al to Cl, cc-pwCVnZ for the d block, and aug-cc-pwCVnZ less its highest diffuse shell for the heavier p block, with core potentials from Cu on. The d block's outer cores and the heavier p block's d shells are correlated, and other cores are frozen. On 14 small reactions of ours, the local approximation was 0.014 eV (0.6% of their mean size) from canonical CCSD(T) on average, and at most 0.04 eV (3%), and bound every complex a little too weakly.", "charges_and_bond_orders": "Charges, Wiberg's bond orders (both in intrinsic atomic orbitals) and frontier levels are ωB97M-V's in SMD. Atoms are numbered by their lines in that point's own structure, and angles are in degrees.", "free_energies": "A free energy adds to each method's energy the zero-point and thermal terms of a rigid rotor and harmonic oscillator, with Grimme's free-rotor entropy for soft modes, at 1 mol/L. Each state is the lowest arrangement that was found for it, with no symmetry number or entropy of conformers, so values are for one bond. Changes of conformer and of hydrogen bonds, the moves of protons away from an intermediate's centre or within the reactants' and products' complexes, and a metal's uptake of water are all taken to be fast.", "barriers_and_rates": "The barrier is the largest rise in free energy along the path, from the separate reactants, their complex, or any intermediate that is reached before that rise's top. B3LYP-D4, with estimated thermal terms, judges which minima off the path are so reached. But where such a minimum seemed deep enough to raise the barrier, and its way in lay within about 30 kJ/mol of that top, ωB97M-V at 25 °C settles it for all methods. Every method's barrier is along the path that is lowest by ωB97M-V, which needn't be its own lowest. Rates are Eyring's, with no tunnelling or recrossing. The continuum is that of pure water at 25 °C at every temperature, which is a rough stand-in for a hot or concentrated bath, and its own entropy is counted in the energy. Bringing molecules together costs a gas's entropy here, so a barrier from the separate reactants probably grows too fast with temperature, by roughly 15 kJ/mol in 100 K, and these rates give no reliable activation energy."}, "known_errors": "These calculations missed their check against measurements, in every method. On 31 measured rates of molecules in water, ωB97M-V's barriers are 13 kJ/mol (17%) off on average, which is over a hundredfold in rate. It orders 49 of 53 clearly different pairs of molecules' rates rightly, but its differences are about as far off as the measured ones are large. Against 19 etch rates of Si, Ge and their compounds, each taken as one site's barrier, it's 27 kJ/mol (30%) off, and orders only 16 of 21 clear pairs rightly, so it doesn't predict selectivities. Its 22 activation energies are 30 kJ/mol (51%) too low on average. No molecule tested an oxidation, fluoride's attack on Si, or any bond of Si or Ge but Si–O, and nothing tested HfO₂, ZrO₂, a low-k film or any III–V compound but AlN. For bonds of Ge, ωB97M-V rightly makes SiGe slower than Si in TMAH, but with a barrier 40 kJ/mol (46%) too high. That of Ge in H₂O₂ is 57 (83%) too high, which wrongly makes it slower than Si there, though it really etches far faster. Water's own path also runs in such a bath, so a barrier above water's doesn't mean that this etchant slows the step. In our own tests, three new searches in place of the one, with an earlier and less thorough way of following them up, moved 102 barriers by 4 kJ/mol (6%) on average, 13 of them by over 10, and by at most 26. Converging and vibrating the structures again in a triple-zeta basis on every atom moved 21 smaller cases' barriers by 1.2 kJ/mol (1.4%) on average, and by at most 4. The forces leave out the grid's response. Adding it, on a finer grid, moved 34 structures' free energies by 0.3 kJ/mol on average (0.4% of a typical barrier), and by at most 3.", "separate_reactants": {"about": "The zero of every level is the cluster alone at 1 mol/L, and the etchant together with its waters at 1 mol/L, each in the continuum.", "cluster": {"centre": "Ge2", "centre's_charge": 0.77, "centre's_neighbours": [{"atoms": "Ge2–H4", "group": "H, which leaves", "length_ang": 1.54, "bond_order": 0.94, "charge": -0.1}, {"atoms": "Ge2–F1", "group": "F", "length_ang": 1.819, "bond_order": 0.58, "charge": -0.62, "hydrogen_bonds_accepted": 0, "angle_from_the_leaving_atom": 103}, {"atoms": "Ge2–Ge3", "group": "GeH₃", "length_ang": 2.436, "bond_order": 0.97, "charge": 0.28, "angle_from_the_leaving_atom": 116}, {"atoms": "Ge2–H5", "group": "H", "length_ang": 1.54, "bond_order": 0.94, "charge": -0.1, "angle_from_the_leaving_atom": 111}], "highest_filled_eV": -9.987, "lowest_empty_eV": 1.102}, "etchant_with_its_waters": {"molecules": "OH⁻ + 3 H₂O", "highest_filled_eV": -9.85}}, "mechanism": "associative: the centre takes a new group, and the bond breaks afterwards", "lowest_path_found": [{"point": "the reactants' complex", "molecules": "Ge₂H₅F + OH⁻ + 3 H₂O", "free_energy_at_25_C_kJ_per_mol": {"ωB97M-V": 32.1, "PBE0-D3(BJ)": 33.3, "r²SCAN-D4": 30.8, "LC-ωPBE-D3(BJ)": 35.8, "ωB97M-V in C-PCM": 42.4}, "energy_without_thermal_terms_by_ωB97M-V_kJ_per_mol": -25.8, "centre": "Ge2", "centre's_charge": 0.74, "centre's_neighbours": [{"atoms": "Ge2–H4", "group": "H, which leaves", "length_ang": 1.536, "bond_order": 0.94, "charge": -0.09}, {"atoms": "Ge2–F1", "group": "F", "length_ang": 1.836, "bond_order": 0.56, "charge": -0.58, "hydrogen_bonds_accepted": 2, "angle_from_the_leaving_atom": 102}, {"atoms": "Ge2–Ge3", "group": "GeH₃", "length_ang": 2.436, "bond_order": 0.97, "charge": 0.28, "angle_from_the_leaving_atom": 117}, {"atoms": "Ge2–H9", "group": "H", "length_ang": 1.539, "bond_order": 0.94, "charge": -0.09, "angle_from_the_leaving_atom": 112}], "imaginary_modes_counted_as_real_per_cm": ["14i"]}, {"point": "held point 1", "what": "No lower saddle was found for this part, in which Ge2–O7 forms. In its place this is the structure relaxed with Ge2–O7 held apart, from which DFT falls to the bonded side when it's let go.", "force_left_on_that_bond_eV_per_ang": 0.07, "free_energy_at_25_C_kJ_per_mol": {"ωB97M-V": 29.6, "PBE0-D3(BJ)": 30.1, "r²SCAN-D4": 28.4, "LC-ωPBE-D3(BJ)": 30.0, "ωB97M-V in C-PCM": 33.8}, "energy_without_thermal_terms_by_ωB97M-V_kJ_per_mol": -21.6, "note": "By ωB97M-V, with the thermal terms, it lies under a neighbouring minimum, and so is no barrier from that side.", "centre": "Ge2", "centre's_charge": 0.74, "centre's_neighbours": [{"atoms": "Ge2–H4", "group": "H, which leaves", "length_ang": 1.539, "bond_order": 0.94, "charge": -0.09}, {"atoms": "Ge2–F1", "group": "F", "length_ang": 1.825, "bond_order": 0.57, "charge": -0.62, "hydrogen_bonds_accepted": 0, "angle_from_the_leaving_atom": 102}, {"atoms": "Ge2–Ge3", "group": "GeH₃", "length_ang": 2.435, "bond_order": 0.97, "charge": 0.27, "angle_from_the_leaving_atom": 116}, {"atoms": "Ge2–O7", "group": "OH", "length_ang": 3.458, "bond_order": 0.03, "charge": -0.93, "hydrogen_bonds_accepted": 3, "angle_from_the_leaving_atom": 78}, {"atoms": "Ge2–H9", "group": "H", "length_ang": 1.538, "bond_order": 0.94, "charge": -0.09, "angle_from_the_leaving_atom": 112}], "other_imaginary_modes_counted_as_real_per_cm": ["18i"]}, {"point": "intermediate 1", "what": "an adduct", "molecules": "Ge₂H₆OF⁻ + 3 H₂O", "free_energy_at_25_C_kJ_per_mol": {"ωB97M-V": -2.7, "PBE0-D3(BJ)": 3.5, "r²SCAN-D4": -2.2, "LC-ωPBE-D3(BJ)": 2.0, "ωB97M-V in C-PCM": -12.2}, "energy_without_thermal_terms_by_ωB97M-V_kJ_per_mol": -74.6, "centre": "Ge2", "centre's_charge": 0.71, "centre's_neighbours": [{"atoms": "Ge2–H4", "group": "H, which leaves", "length_ang": 1.541, "bond_order": 0.93, "charge": -0.11}, {"atoms": "Ge2–F1", "group": "F", "length_ang": 2.136, "bond_order": 0.27, "charge": -0.72, "hydrogen_bonds_accepted": 1, "angle_from_the_leaving_atom": 87}, {"atoms": "Ge2–Ge3", "group": "GeH₃", "length_ang": 2.433, "bond_order": 0.96, "charge": 0.23, "angle_from_the_leaving_atom": 118}, {"atoms": "Ge2–O5", "group": "OH", "length_ang": 1.968, "bond_order": 0.52, "charge": -0.91, "hydrogen_bonds_accepted": 1, "angle_from_the_leaving_atom": 97}, {"atoms": "Ge2–H9", "group": "H", "length_ang": 1.535, "bond_order": 0.93, "charge": -0.12, "angle_from_the_leaving_atom": 117}]}, {"point": "held point 2", "what": "No lower saddle was found for this part, in which Ge2–H4 breaks. In its place this is the structure relaxed with Ge2–H4 held apart, from which DFT falls to the bonded side when it's let go.", "force_left_on_that_bond_eV_per_ang": 0.08, "free_energy_at_25_C_kJ_per_mol": {"ωB97M-V": 94.6, "PBE0-D3(BJ)": 94.3, "r²SCAN-D4": 87.7, "LC-ωPBE-D3(BJ)": 102.7, "ωB97M-V in C-PCM": 87.3}, "energy_without_thermal_terms_by_ωB97M-V_kJ_per_mol": 35.5, "centre": "Ge2", "centre's_charge": 1.07, "centre's_neighbours": [{"atoms": "Ge2–H4", "group": "H, which leaves", "length_ang": 3.107, "bond_order": 0.06, "charge": -0.58}, {"atoms": "Ge2–F1", "group": "F", "length_ang": 1.817, "bond_order": 0.57, "charge": -0.62, "hydrogen_bonds_accepted": 0, "angle_from_the_leaving_atom": 179}, {"atoms": "Ge2–Ge3", "group": "GeH₃", "length_ang": 2.439, "bond_order": 0.94, "charge": 0.27, "angle_from_the_leaving_atom": 73}, {"atoms": "Ge2–O7", "group": "OH", "length_ang": 1.806, "bond_order": 0.76, "charge": -0.87, "hydrogen_bonds_accepted": 1, "angle_from_the_leaving_atom": 82}, {"atoms": "Ge2–H9", "group": "H", "length_ang": 1.538, "bond_order": 0.9, "charge": -0.11, "angle_from_the_leaving_atom": 80}]}, {"point": "intermediate 2", "what": "an intermediate with the bond broken and a new group on the centre", "molecules": "Ge₂H₅OF + H⁻ + 3 H₂O", "free_energy_at_25_C_kJ_per_mol": {"ωB97M-V": 91.8, "PBE0-D3(BJ)": 89.2, "r²SCAN-D4": 80.0, "LC-ωPBE-D3(BJ)": 100.4, "ωB97M-V in C-PCM": 86.6}, "energy_without_thermal_terms_by_ωB97M-V_kJ_per_mol": 30.1, "centre": "Ge2", "centre's_charge": 1.07, "centre's_neighbours": [{"atoms": "Ge2–H4", "group": "H, which leaves", "length_ang": 3.42, "bond_order": 0, "charge": -0.57}, {"atoms": "Ge2–F1", "group": "F", "length_ang": 1.832, "bond_order": 0.54, "charge": -0.59, "hydrogen_bonds_accepted": 1, "angle_from_the_leaving_atom": 106}, {"atoms": "Ge2–Ge3", "group": "GeH₃", "length_ang": 2.44, "bond_order": 0.94, "charge": 0.27, "angle_from_the_leaving_atom": 76}, {"atoms": "Ge2–O6", "group": "OH", "length_ang": 1.784, "bond_order": 0.84, "charge": -0.88, "hydrogen_bonds_accepted": 1, "angle_from_the_leaving_atom": 40}, {"atoms": "Ge2–H9", "group": "H", "length_ang": 1.537, "bond_order": 0.92, "charge": -0.09, "angle_from_the_leaving_atom": 142}]}, {"point": "saddle 1", "what": "Between the two ends of its descents, H15 moves from O6 to H4.", "unstable_mode_per_cm": "754i", "that_mode_mostly_changes": ["H4–H15", "O6–H15"], "free_energy_at_25_C_kJ_per_mol": {"ωB97M-V": 90.1, "PBE0-D3(BJ)": 85.9, "r²SCAN-D4": 74.6, "LC-ωPBE-D3(BJ)": 98.2, "ωB97M-V in C-PCM": 84.7}, "energy_without_thermal_terms_by_ωB97M-V_kJ_per_mol": 33.4, "note": "By ωB97M-V, with the thermal terms, it lies under a neighbouring minimum, and so is no barrier from that side.", "centre": "Ge2", "centre's_charge": 1.07, "centre's_neighbours": [{"atoms": "Ge2–H4", "group": "H, which leaves", "length_ang": 3.366, "bond_order": 0, "charge": -0.51}, {"atoms": "Ge2–F1", "group": "F", "length_ang": 1.837, "bond_order": 0.54, "charge": -0.6, "hydrogen_bonds_accepted": 1, "angle_from_the_leaving_atom": 107}, {"atoms": "Ge2–Ge3", "group": "GeH₃", "length_ang": 2.44, "bond_order": 0.94, "charge": 0.26, "angle_from_the_leaving_atom": 77}, {"atoms": "Ge2–O6", "group": "OH", "length_ang": 1.774, "bond_order": 0.87, "charge": -0.91, "hydrogen_bonds_accepted": 1, "angle_from_the_leaving_atom": 39}, {"atoms": "Ge2–H9", "group": "H", "length_ang": 1.539, "bond_order": 0.91, "charge": -0.1, "angle_from_the_leaving_atom": 142}], "other_changing_bonds": [{"atoms": "H4–H15", "length_ang": 1.146, "bond_order": 0.38}, {"atoms": "O6–H15", "length_ang": 1.127, "bond_order": 0.51}]}, {"point": "the products' complex", "molecules": "Ge₂H₆O₂F⁻ + H₂ + 2 H₂O", "free_energy_at_25_C_kJ_per_mol": {"ωB97M-V": -24.8, "PBE0-D3(BJ)": -10.9, "r²SCAN-D4": -26.6, "LC-ωPBE-D3(BJ)": -16.4, "ωB97M-V in C-PCM": -38.5}, "energy_without_thermal_terms_by_ωB97M-V_kJ_per_mol": -72.2, "centre": "Ge2", "centre's_charge": 1.08, "centre's_neighbours": [{"atoms": "Ge2–H4", "group": "H₂, which leaves", "length_ang": 3.803, "bond_order": 0, "charge": 0.0}, {"atoms": "Ge2–F1", "group": "F", "length_ang": 2.017, "bond_order": 0.35, "charge": -0.73, "hydrogen_bonds_accepted": 0}, {"atoms": "Ge2–Ge3", "group": "GeH₃", "length_ang": 2.433, "bond_order": 0.93, "charge": 0.22}, {"atoms": "Ge2–O5", "group": "OH", "length_ang": 1.85, "bond_order": 0.67, "charge": -0.86, "hydrogen_bonds_accepted": 1}, {"atoms": "Ge2–O6", "group": "OH", "length_ang": 1.94, "bond_order": 0.54, "charge": -0.9, "hydrogen_bonds_accepted": 1}, {"atoms": "Ge2–H9", "group": "H", "length_ang": 1.543, "bond_order": 0.89, "charge": -0.14}]}], "barrier": {"at_25_C_kJ_per_mol": {"ωB97M-V": 97.3, "PBE0-D3(BJ)": 94.3, "r²SCAN-D4": 89.9, "LC-ωPBE-D3(BJ)": 102.7, "ωB97M-V in C-PCM": 99.4}, "range_over_the_methods_kJ_per_mol": 12.8, "that_range_as_percent_of_ωB97M-V's_barrier": 13, "by_ωB97M-V_it_runs": "from intermediate 1 to held point 2", "its_parts_by_ωB97M-V_kJ_per_mol": {"energy_in_a_vacuum": 107.9, "the_continuum": 2.2, "zero_point_energy": -13.3, "thermal_enthalpy": -2.1, "minus_T_times_entropy": 2.7}, "the_same_rise_by_the_structures'_B3LYP-D4_kJ_per_mol": 104.6}, "rates": [{"celsius": 25, "barrier_by_ωB97M-V_kJ_per_mol": 97.3, "log10_of_the_rate_per_second_with_1_mol_per_L_of_etchant": {"ωB97M-V": -4.3, "PBE0-D3(BJ)": -3.7, "r²SCAN-D4": -3.0, "LC-ωPBE-D3(BJ)": -5.2, "ωB97M-V in C-PCM": -4.6}, "log10_of_the_dilute_rate_constant_from_the_separate_reactants_by_ωB97M-V_L_per_mol_s": -3.8}, {"celsius": 80, "barrier_by_ωB97M-V_kJ_per_mol": 105.2, "log10_of_the_rate_per_second_with_1_mol_per_L_of_etchant": {"ωB97M-V": -2.7, "PBE0-D3(BJ)": -2.7, "r²SCAN-D4": -1.7, "LC-ωPBE-D3(BJ)": -3.9, "ωB97M-V in C-PCM": -1.9}}], "another_path": {"mechanism": "associative: the centre takes a new group, and the bond breaks afterwards", "points": ["the reactants' complex", "held point 1", "intermediate 1", {"point": "saddle 2", "what": "Between the two ends of its descents, Ge2–H4 breaks, H14 moves from O6 to O7 and H17 moves from O7 to H4.", "unstable_mode_per_cm": "814i", "that_mode_mostly_changes": ["O7–H17", "H4–H17"], "free_energy_at_25_C_kJ_per_mol": {"ωB97M-V": 103.8, "PBE0-D3(BJ)": 96.4, "r²SCAN-D4": 82.4, "LC-ωPBE-D3(BJ)": 108.9, "ωB97M-V in C-PCM": 92.7}, "energy_without_thermal_terms_by_ωB97M-V_kJ_per_mol": 39.8, "centre": "Ge2", "centre's_charge": 1.0, "centre's_neighbours": [{"atoms": "Ge2–H4", "group": "H₂, which leaves", "length_ang": 2.09, "bond_order": 0.23, "charge": -0.27}, {"atoms": "Ge2–F1", "group": "F", "length_ang": 1.869, "bond_order": 0.48, "charge": -0.66, "hydrogen_bonds_accepted": 0, "angle_from_the_leaving_atom": 178}, {"atoms": "Ge2–Ge3", "group": "GeH₃", "length_ang": 2.434, "bond_order": 0.93, "charge": 0.26, "angle_from_the_leaving_atom": 82}, {"atoms": "Ge2–O6", "group": "OH", "length_ang": 1.819, "bond_order": 0.74, "charge": -0.88, "hydrogen_bonds_accepted": 1, "angle_from_the_leaving_atom": 87}, {"atoms": "Ge2–H9", "group": "H", "length_ang": 1.539, "bond_order": 0.9, "charge": -0.11, "angle_from_the_leaving_atom": 83}], "other_changing_bonds": [{"atoms": "H4–H17", "length_ang": 0.957, "bond_order": 0.53}, {"atoms": "O7–H17", "length_ang": 1.321, "bond_order": 0.34}]}, "the products' complex"], "barrier_at_25_C_kJ_per_mol": {"ωB97M-V": 106.6, "PBE0-D3(BJ)": 96.4, "r²SCAN-D4": 84.6, "LC-ωPBE-D3(BJ)": 108.9, "ωB97M-V in C-PCM": 104.8}}, "net_reaction": {"about": "That bond's reaction with the neutral reagent, between separate molecules in the continuum with no explicit water, each at 1 mol/L but for water, which is pure. Against eight measured equilibria, ωB97M-V's net reactions are 28 kJ/mol (109%) too favourable for the four in which HF replaces a borate's OH, and 6 (47%) off on average for the rest.", "smiles": "O + [F][GeH2][GeH3] >> [H][H] + [OH][GeH]([F])[GeH3]", "free_energy_at_25_C_kJ_per_mol": {"ωB97M-V": -18.3, "PBE0-D3(BJ)": -12.8, "r²SCAN-D4": -24.6, "LC-ωPBE-D3(BJ)": -14.3, "CCSD(T)": -15.7, "ωB97M-V in C-PCM": -21.3}, "energy_without_thermal_terms_by_ωB97M-V_kJ_per_mol": -7.9}, "starts_in_the_search": 8888, "doubts": ["Some of these results are doubtful; see the notes after them."], "series": ["Ge(GeH₃)–H, with H or F on the centre, in which what changes is the number of F groups on the centre", "GeH(GeH₃)F–H with each etchant"], "structures_ang": {"the separate cluster": ["F -2.134 0.991 0.185", "Ge -0.422 1.012 -0.432", "Ge 0.600 -1.042 0.387", "H 0.129 2.326 0.151", "H -0.617 1.112 -1.956", "H 2.052 -1.108 -0.118", "H -0.192 -2.250 -0.141", "H 0.583 -1.040 1.926"], "the reactants' complex": ["F -0.210 -2.060 -0.305", "Ge -1.695 -1.243 0.401", "Ge -2.328 0.484 -1.197", "H -1.183 -0.783 1.774", "O 2.203 0.887 0.424", "O 1.300 -0.098 -1.841", "O 2.100 -1.552 1.393", "O 0.264 2.200 1.555", "H -2.667 -2.430 0.521", "H -2.183 -0.082 -2.619", "H -1.440 1.727 -1.028", "H -3.799 0.854 -0.929", "H 3.065 1.325 0.381", "H 1.680 0.316 -0.999", "H 0.778 -0.846 -1.508", "H 1.353 -1.901 0.880", "H 2.197 -0.605 1.049", "H -0.475 2.094 0.938", "H 1.040 1.713 1.109"], "held point 1": ["F -0.162 -3.636 1.631", "Ge -0.052 -1.931 0.989", "Ge -2.337 -1.394 0.341", "H 0.516 -1.166 2.198", "O -0.070 -0.190 -2.406", "O 0.848 3.601 -1.325", "O 0.366 1.257 -0.283", "O 2.537 0.936 1.122", "H 0.987 -2.077 -0.135", "H -2.653 -2.025 -1.026", "H -2.521 0.130 0.271", "H -3.284 -1.979 1.407", "H 0.088 0.353 -1.559", "H 0.649 2.702 -0.892", "H 1.328 4.101 -0.650", "H -0.434 1.285 0.261", "H 0.091 -1.107 -2.140", "H 2.435 0.100 1.598", "H 1.669 1.040 0.601"], "intermediate 1": ["F 0.110 -0.576 -2.675", "Ge 0.176 -1.444 -0.724", "Ge 1.925 0.195 -0.302", "H 0.564 -2.760 -1.424", "O 0.064 -2.171 1.101", "O -1.647 1.818 0.600", "O -1.236 1.665 -2.213", "O -0.574 0.052 2.431", "H -1.316 -1.089 -0.680", "H 2.604 -0.041 1.069", "H 1.373 1.635 -0.305", "H 3.024 0.119 -1.387", "H 0.925 -2.505 1.396", "H -2.599 1.806 0.783", "H -1.350 1.664 -1.239", "H -0.307 -0.807 1.988", "H -0.731 0.836 -2.409", "H 0.256 0.436 2.751", "H -1.261 1.166 1.237"], "held point 2": ["F 0.665 0.346 -3.276", "Ge 0.287 -0.157 -1.572", "Ge -1.822 -1.379 -1.669", "H -0.391 -0.984 1.346", "O -1.433 1.230 1.331", "O 1.829 -0.478 2.278", "O 0.179 1.493 -0.846", "O 2.427 1.834 0.820", "H 1.615 -0.809 -1.150", "H -2.875 -0.623 -0.848", "H -1.602 -2.791 -1.106", "H -2.259 -1.460 -3.145", "H -1.043 0.287 1.384", "H 0.915 -0.709 1.891", "H 2.391 -1.228 2.030", "H -0.481 1.506 -0.103", "H -2.365 1.094 1.102", "H 1.684 1.808 0.177", "H 2.280 1.021 1.357"], "intermediate 2": ["F -0.185 1.829 1.020", "Ge 0.378 0.264 1.788", "Ge 2.592 -0.157 0.851", "H -0.140 -2.172 -0.556", "O 0.074 -0.519 -2.366", "O -0.859 -0.924 1.297", "O -1.411 1.629 -1.494", "O -3.184 0.080 0.113", "H 0.158 0.572 3.278", "H 2.947 -1.634 1.078", "H 2.562 0.168 -0.650", "H 3.606 0.750 1.570", "H -0.008 -1.205 -1.620", "H -2.431 -0.307 0.614", "H -0.538 -1.488 0.459", "H -0.962 1.847 -0.656", "H -0.882 0.871 -1.848", "H 1.007 -0.253 -2.337", "H -2.724 0.651 -0.540"], "saddle 1": ["F -0.183 1.832 1.024", "Ge 0.363 0.251 1.783", "Ge 2.582 -0.152 0.852", "H -0.178 -2.163 -0.499", "O 0.066 -0.525 -2.352", "O -0.864 -0.927 1.281", "O -1.399 1.652 -1.492", "O -3.166 0.069 0.107", "H 0.166 0.568 3.277", "H 2.961 -1.623 1.085", "H 2.555 0.160 -0.653", "H 3.593 0.769 1.558", "H -0.025 -1.192 -1.602", "H -2.401 -0.315 0.599", "H -0.521 -1.536 0.397", "H -0.954 1.857 -0.647", "H -0.879 0.890 -1.846", "H 1.002 -0.271 -2.328", "H -2.721 0.654 -0.542"], "the products' complex": ["F -2.653 1.335 -0.243", "Ge -1.102 0.389 0.632", "Ge 0.328 1.562 -0.949", "H 1.186 2.987 2.207", "O -1.944 -1.159 0.070", "O 0.344 -0.654 1.396", "O 1.998 -1.796 -0.345", "O -0.332 -2.455 -1.792", "H -1.619 0.923 1.984", "H -0.045 1.131 -2.384", "H 0.106 3.086 -0.843", "H 1.831 1.280 -0.737", "H -2.772 -0.886 -0.358", "H 1.192 2.227 2.250", "H 0.026 -1.254 2.088", "H 2.462 -1.053 -0.759", "H 1.403 -1.368 0.339", "H 0.545 -2.275 -1.388", "H -0.956 -2.019 -1.166"], "saddle 2": ["F -1.651 0.759 -2.744", "Ge -1.437 -0.296 -1.217", "Ge 0.688 -1.364 -1.735", "H -1.258 -1.436 0.527", "O 1.173 2.309 -0.340", "O -1.401 1.176 -0.148", "O -0.589 0.029 2.130", "O 1.958 0.681 1.832", "H -2.815 -0.977 -1.288", "H 0.446 -2.882 -1.857", "H 1.674 -1.102 -0.584", "H 1.278 -0.833 -3.057", "H 0.241 2.000 -0.374", "H -1.206 0.905 0.788", "H 1.548 1.780 0.399", "H -1.068 -0.166 2.949", "H -0.976 -0.876 1.250", "H 1.014 0.394 2.018", "H 2.381 -0.102 1.448"]}, "notes_on_the_results": {"doubts": ["The highest point of the climb is held point 2, and no saddle, so the barrier is only a rough one."]}, "run_times": ["search by a learned potential (OrbMol-v2) plus a model of solvation, 2 runs (11 to 19 atoms): 298 to 857 s each on 16 vCPUs (AMD EPYC).", "convergence of saddles, with the descents to their ends, by B3LYP-D4 in C-PCM water, in PySCF, 4 runs (19 atoms): 317 to 563 s each on 8 vCPUs (AMD EPYC).", "relaxation of the lowest candidates by B3LYP-D4 in C-PCM water, in PySCF, 4 runs (19 atoms): 254 to 307 s each on 8 vCPUs (AMD EPYC).", "vibrations by B3LYP-D4 in C-PCM water, in PySCF, 8 runs (19 atoms): 265 to 430 s each on 16 vCPUs (AMD EPYC, Intel Xeon).", "search by a learned potential (OrbMol-v2) plus a model of solvation, 4 runs (2 to 9 atoms): 10 to 151 s each on 4 vCPUs (AMD EPYC).", "relaxation of the lowest candidates by B3LYP-D4 in C-PCM water, in PySCF, 5 runs (2 to 11 atoms): 12 to 108 s each on 4 vCPUs (AMD EPYC).", "vibrations by B3LYP-D4 in C-PCM water, in PySCF, 5 runs (2 to 11 atoms): 4 to 172 s each on 4 vCPUs (AMD EPYC).", "def2-TZVPD single points in PySCF, in four functionals in SMD water, and in ωB97M-V also in C-PCM and a vacuum, 13 runs (2 to 19 atoms): 5 to 390 s each on 4 vCPUs (AMD EPYC)."]}